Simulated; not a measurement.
{"material": "amorphous SiO₂/largely crystalline HfO₂ with an oxide layer of 50% Ac and 50% Hg", "family": "dipole layers between amorphous silica and largely crystalline hafnia", "design": {"dopant": "Hg", "codopant": "Ac", "share": 50}, "added_cations_1e14_per_cm2": {"Ac": 3.63, "Hg": 3.63}, "method": "Learned potentials made this structure. NEP89 quenched the two films, and PET-MAD relaxed them, and then, with every mass set to 25 u, melted the middle of the stack at 5000 K, held it at 3200 K for 4.5 ps, cooled it to 1400 K in 9 ps and then to 100 K, and relaxed it. r²SCAN at 500 eV (PAW, Γ point, dipole correction) then relaxed it for up to 12 steps, towards 0.12 eV/Å. Atoms tagged 0 stayed where the potentials put them, and those tagged 2 moved as one body. The undoped stacks' and crystalline oxides' values were calculated beforehand in the DFT code, with the same PAW files. A threshold shift is the vacuum step of a blank, which is the same stack with a layer of HfO₂, less this stack's.", "check_against_measurements": "This method missed its check: for six elements, differences between mean shifts were 0.32 V off, where 0.25 was allowed and predicting no change gives 0.44. That supports a large change's direction, and not its size. The other quantities are unchecked. No measured shift was compared for Ac. No measured shift was compared for Hg.", "limits": "There is no silicon channel, gate metal or fixed charge, and the layer was put at the interface by hand. The potentials have no explicit long-range electrostatics. PET-MAD's energies favour large dipoles more than r²SCAN's do, so it probably exaggerates differences between layers. The slab's free faces can set its gap. The melt's height is fixed by an assumed volume for each oxide, which the added thickness mostly repeats.", "note": "This is one small glass. Its step scatters from glass to glass by 0.6 to 1.2 V, depending on the layer, so only the mean of many is a prediction. A state's shares are as the DFT code divides it among the atoms, and another division would give other shares.", "zero_of_the_shifts": "The blank only adds HfO₂ to HfO₂, which should shift nothing, yet its vacuum step lies 0.26 ± 0.05 V from that of the stack with no layer, for an unknown cause. So the zero of these shifts is unsure by about that much, and those from the blank were mostly more negative than the measured ones.", "r2SCAN": {"vacuum_step_hafnia_less_silica_eV": 0.847, "slab_gap_eV": 1.321, "highest_filled_state_shares": {"O": 0.85, "Si": 0.0, "Hf": 0.04, "Ac": 0.0, "Hg": 0.11}, "lowest_empty_state_shares": {"O": 0.49, "Si": 0.05, "Hf": 0.0, "Ac": 0.03, "Hg": 0.43}, "threshold_shift_V": -2.623, "largest_force_left_eV_per_angstrom": 0.74, "dopants": {"Ac": {"effective_coordination_number": 5.91, "oxygen_bond_angstrom": 2.516, "share_of_its_oxygens_on_Si": 0.68, "share_of_its_oxygens_on_Hf": 0.45}, "Hg": {"effective_coordination_number": 2.41, "oxygen_bond_angstrom": 2.112, "share_of_its_oxygens_on_Si": 0.36, "share_of_its_oxygens_on_Hf": 0.64}}, "Si_O_Si_bridges": 40, "oxygens_on_one_Si": 16, "O_O_bonds": 0}, "structure_from_the_learned_potentials": {"cell_angstrom": [10.5, 10.5, 30.0], "elements": "O O Si O Si Si Si O O O O Si O O O O O O O Si O Si O Si O Si Si O O Si O Si O O O O O Si O O Si O Si Si O O Si O O O O Si Si O O O Si O Si O O O O O O O O Si O Si Si O O O O O Hf O O Hf Hf Hf O O Hf O O O O O Hf O O Hf Hf Hf Hf O O O O O Hf O Hf O O O Hf O O O O O O O Hf Hf Hf Hf Hf O Hf Hf O O O O O O Hf O O Hf O O O Hf O O Hf O O O O O Ac Ac O O O Hg O Hg Hg O Ac Ac O Hg O O", "tags": "101011100100100101101010100100100100001110111010000001001110011101100010112121111111211222211212121111211221211222221111112121111111211112211111111111111111111111", "positions_angstrom": [[3.508, 1.302, 10.122], [4.858, 1.587, 7.791], [4.946, 6.758, 9.728], [4.294, 5.002, 6.87], [1.412, 4.988, 13.964], [2.468, 2.096, 14.36], [2.515, 6.217, 11.562], [9.667, 4.363, 6.274], [8.791, 8.791, 8.417], [1.712, 3.556, 14.701], [9.619, 6.216, 7.937], [8.195, 3.984, 6.895], [3.948, 5.932, 10.751], [8.882, 0.385, 5.323], [7.023, 5.058, 6.539], [6.744, 4.075, 10.787], [2.601, 3.229, 6.058], [5.678, 9.025, 12.849], [0.699, 3.05, 11.505], [2.325, 1.642, 6.159], [1.351, 5.495, 10.705], [7.65, 1.052, 6.168], [2.203, 7.666, 12.064], [9.894, 7.629, 8.674], [3.916, 8.76, 14.885], [5.708, 5.776, 7.126], [1.197, 8.036, 6.398], [7.243, 6.997, 13.264], [0.794, 8.129, 7.995], [0.125, 5.529, 6.843], [5.944, 7.484, 10.792], [8.999, 10.402, 8.423], [2.305, 1.253, 7.762], [6.978, 3.043, 13.871], [0.942, 1.291, 5.416], [7.701, 0.554, 7.72], [5.988, 5.991, 8.714], [3.509, 1.893, 8.669], [7.986, 8.901, 11.595], [8.912, 3.274, 15.832], [4.973, 1.224, 15.877], [0.524, 9.231, 5.545], [6.713, 8.058, 12.115], [4.522, 9.756, 13.692], [2.724, 5.286, 12.966], [8.339, 3.732, 8.491], [9.485, 9.144, 11.04], [3.242, 3.494, 8.678], [4.696, 9.592, 7.235], [5.389, 7.23, 6.465], [7.774, 2.646, 6.116], [4.857, 0.524, 6.533], [4.173, 8.086, 7.142], [5.162, 4.492, 14.874], [3.883, 7.493, 8.636], [3.593, 0.827, 5.55], [8.167, 3.764, 10.11], [3.241, 10.079, 12.821], [7.874, 7.246, 14.797], [1.544, 5.079, 7.504], [6.196, 0.616, 5.635], [9.293, 4.814, 10.702], [3.28, 2.37, 12.997], [10.004, 7.766, 10.294], [0.556, 6.672, 5.777], [9.509, 10.444, 9.995], [6.025, 2.29, 16.487], [10.387, 0.167, 5.903], [2.803, 8.039, 6.282], [2.924, 4.26, 7.273], [0.214, 4.554, 11.417], [10.269, 0.291, 7.513], [3.223, 4.75, 20.026], [8.442, 1.158, 21.917], [6.132, 4.586, 22.854], [3.498, 1.957, 15.658], [1.858, 6.332, 23.83], [5.108, 6.328, 21.407], [1.369, 6.042, 15.193], [10.499, 6.668, 16.826], [6.797, 6.628, 17.877], [7.01, 3.924, 15.706], [9.712, 5.02, 17.779], [8.53, 7.923, 21.867], [9.543, 1.083, 23.608], [7.418, 3.434, 20.308], [1.091, 1.363, 18.721], [6.131, 1.085, 22.861], [8.329, 2.833, 23.955], [3.187, 8.084, 23.792], [7.02, 6.338, 22.235], [7.228, 8.654, 15.381], [5.264, 0.539, 14.418], [1.858, 9.829, 23.834], [3.995, 8.054, 21.894], [7.021, 2.834, 22.236], [2.281, 2.825, 19.496], [8.327, 6.328, 23.951], [5.774, 8.489, 18.317], [0.741, 8.612, 16.512], [1.719, 6.41, 17.904], [0.006, 9.199, 19.376], [9.545, 4.584, 23.596], [3.47, 1.02, 19.972], [5.904, 2.995, 19.024], [3.183, 1.082, 23.782], [0.106, 2.826, 22.892], [4.964, 10.496, 16.921], [7.021, 9.836, 22.239], [8.659, 4.796, 21.829], [2.601, 6.273, 21.999], [8.326, 9.83, 23.961], [0.105, 6.331, 22.895], [0.105, 9.829, 22.904], [6.13, 8.085, 22.862], [0.818, 4.579, 24.668], [4.106, 4.617, 21.935], [4.046, 1.069, 21.974], [4.798, 10.232, 19.141], [1.866, 6.258, 19.924], [10.263, 2.762, 17.184], [7.512, 6.395, 19.822], [9.543, 8.084, 23.604], [8.976, 7.998, 19.831], [3.185, 4.585, 23.78], [3.057, 7.848, 20.131], [6.209, 1.075, 19.047], [8.696, 7.567, 17.777], [5.16, 9.783, 21.125], [4.027, 3.058, 18.385], [4.312, 8.481, 16.833], [2.816, 9.862, 22.073], [0.818, 1.084, 24.677], [9.316, 4.569, 19.817], [10.312, 6.501, 20.067], [10.046, 0.628, 16.855], [2.7, 2.768, 21.894], [1.857, 2.831, 23.828], [0.816, 8.078, 24.676], [7.771, 9.643, 20.274], [1.053, 10.005, 18.0], [4.838, 6.59, 17.022], [1.568, 3.52, 17.571], [5.128, 2.876, 21.138], [0.126, 5.094, 12.998], [1.386, 0.927, 14.227], [1.313, 8.732, 14.022], [1.643, 0.963, 11.509], [10.456, 9.612, 12.22], [3.024, 9.427, 18.013], [7.357, 6.057, 15.815], [8.145, 2.256, 12.456], [8.681, 2.258, 10.507], [6.01, 0.784, 10.835], [8.693, 0.878, 19.604], [0.708, 4.073, 20.147], [3.435, 4.655, 16.641], [5.089, 3.924, 12.588], [6.535, 4.554, 17.793], [8.602, 9.949, 16.104], [9.189, 2.693, 18.804], [9.486, 7.261, 14.926]]}, "structure_after_r2SCAN": {"cell_angstrom": [10.5, 10.5, 30.0], "elements": "O O Si O Si Si Si O O O O Si O O O O O O O Si O Si O Si O Si Si O O Si O Si O O O O O Si O O Si O Si Si O O Si O O O O Si Si O O O Si O Si O O O O O O O O Si O Si Si O O O O O Hf O O Hf Hf Hf O O Hf O O O O O Hf O O Hf Hf Hf Hf O O O O O Hf O Hf O O O Hf O O O O O O O Hf Hf Hf Hf Hf O Hf Hf O O O O O O Hf O O Hf O O O Hf O O Hf O O O O O Ac Ac O O O Hg O Hg Hg O Ac Ac O Hg O O", "tags": "101011100100100101101010100100100100001110111010000001001110011101100010112121111111211222211212121111211221211222221111112121111111211112211111111111111111111111", "positions_angstrom": [[3.843, 1.256, 10.112], [4.858, 1.587, 7.791], [4.877, 6.696, 9.715], [4.294, 5.002, 6.87], [1.276, 5.01, 13.892], [2.388, 2.188, 14.219], [2.326, 6.101, 11.401], [9.667, 4.363, 6.274], [8.791, 8.791, 8.417], [1.544, 3.577, 14.602], [9.619, 6.216, 7.937], [8.195, 3.984, 6.895], [3.778, 5.832, 10.598], [8.882, 0.385, 5.323], [7.023, 5.058, 6.539], [6.356, 4.045, 10.448], [2.601, 3.229, 6.058], [5.712, 9.308, 12.578], [0.142, 2.868, 11.629], [2.325, 1.642, 6.159], [1.163, 5.199, 10.63], [7.65, 1.052, 6.168], [1.976, 7.538, 11.845], [9.894, 7.629, 8.674], [3.936, 8.843, 14.629], [5.708, 5.776, 7.126], [1.197, 8.036, 6.398], [7.15, 7.13, 13.153], [0.794, 8.129, 7.995], [0.125, 5.529, 6.843], [5.792, 7.422, 10.824], [8.999, 10.402, 8.423], [2.305, 1.253, 7.762], [7.147, 3.458, 13.567], [0.942, 1.291, 5.416], [7.701, 0.554, 7.72], [5.988, 5.991, 8.714], [3.509, 1.893, 8.669], [7.905, 8.913, 11.347], [8.969, 3.286, 15.447], [4.929, 1.342, 15.658], [0.524, 9.231, 5.545], [6.645, 8.156, 11.999], [4.493, 9.867, 13.478], [2.554, 5.255, 12.84], [8.339, 3.732, 8.491], [9.441, 9.173, 10.997], [3.242, 3.494, 8.678], [4.696, 9.592, 7.235], [5.389, 7.23, 6.465], [7.774, 2.646, 6.116], [4.857, 0.524, 6.533], [4.173, 8.086, 7.142], [5.166, 4.544, 14.81], [3.883, 7.493, 8.636], [3.593, 0.827, 5.55], [7.857, 3.689, 10.047], [3.232, 10.062, 12.526], [7.819, 7.376, 14.68], [1.544, 5.079, 7.504], [6.196, 0.616, 5.635], [8.96, 4.658, 10.789], [3.118, 2.487, 12.801], [10.0, 7.782, 10.281], [0.556, 6.672, 5.777], [9.458, 10.517, 9.979], [6.067, 2.354, 16.162], [10.387, 0.167, 5.903], [2.803, 8.039, 6.282], [2.924, 4.26, 7.273], [-0.06, 4.47, 11.425], [10.269, 0.291, 7.513], [3.111, 4.868, 19.745], [8.333, 1.276, 21.694], [6.021, 4.7, 22.637], [3.439, 2.07, 15.475], [1.746, 6.446, 23.614], [5.001, 6.434, 21.174], [1.251, 6.12, 15.043], [10.398, 6.778, 16.735], [6.702, 6.764, 17.707], [7.036, 4.052, 15.584], [9.582, 5.073, 17.51], [8.429, 8.025, 21.645], [9.432, 1.198, 23.391], [7.35, 3.516, 20.113], [0.975, 1.49, 18.452], [6.02, 1.2, 22.644], [8.218, 2.947, 23.738], [3.076, 8.198, 23.575], [6.909, 6.452, 22.018], [7.104, 8.733, 15.284], [5.152, 0.716, 14.145], [1.747, 9.944, 23.617], [3.898, 8.169, 21.689], [6.91, 2.949, 22.019], [2.171, 2.906, 19.328], [8.216, 6.442, 23.734], [5.69, 8.604, 18.144], [0.657, 8.724, 16.322], [1.649, 6.534, 17.698], [-0.046, 9.285, 19.187], [9.433, 4.698, 23.378], [3.316, 1.092, 19.788], [5.79, 3.108, 18.889], [3.072, 1.196, 23.564], [-0.005, 2.94, 22.675], [4.943, 10.601, 16.666], [6.91, 9.95, 22.022], [8.554, 4.924, 21.606], [2.504, 6.377, 21.776], [8.215, 9.944, 23.744], [-0.006, 6.445, 22.678], [-0.006, 9.944, 22.687], [6.019, 8.2, 22.645], [0.707, 4.693, 24.451], [3.997, 4.74, 21.722], [3.933, 1.175, 21.78], [4.668, 10.342, 18.96], [1.783, 6.402, 19.737], [10.231, 2.858, 16.985], [7.397, 6.519, 19.616], [9.432, 8.198, 23.387], [8.887, 8.127, 19.638], [3.074, 4.7, 23.563], [2.982, 7.979, 19.901], [6.068, 1.198, 18.846], [8.606, 7.691, 17.582], [5.052, 9.903, 20.917], [3.932, 3.05, 18.196], [4.301, 8.628, 16.625], [2.708, 9.97, 21.866], [0.706, 1.198, 24.46], [9.211, 4.651, 19.612], [10.209, 6.59, 19.76], [9.992, 0.729, 16.609], [2.601, 2.891, 21.674], [1.746, 2.945, 23.612], [0.705, 8.192, 24.459], [7.673, 9.757, 20.064], [0.969, 10.106, 17.803], [4.822, 6.747, 16.729], [1.466, 3.671, 17.429], [5.018, 2.999, 20.913], [-0.045, 5.098, 12.944], [1.368, 0.97, 14.005], [1.253, 8.7, 13.978], [1.629, 0.905, 11.498], [10.369, 9.657, 12.182], [2.959, 9.566, 17.754], [7.358, 6.145, 15.648], [8.92, 2.592, 12.988], [7.928, 2.08, 10.518], [5.966, 1.479, 10.477], [8.54, 0.996, 19.351], [0.565, 4.127, 19.973], [3.399, 4.76, 16.618], [5.005, 4.111, 12.596], [6.395, 4.66, 17.597], [8.491, 10.062, 15.972], [9.032, 2.803, 18.51], [9.427, 7.428, 14.726]]}, "run_times": ["melt and quench of 2 cells with the learned potential PET-MAD, 64 runs (162 atoms): 2,187 to 12,971 s each on 4 vCPUs (AMD EPYC, Intel Xeon).", "r²SCAN relaxation, 117 runs (162 atoms): 395 to 4,771 s each on 16 vCPUs (AMD EPYC, Intel Xeon).", "HSE06 single point (162 atoms): 1,364 s on 16 vCPUs (AMD EPYC)."]}